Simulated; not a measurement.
{"formula": "C14H20Cl2N2Na2O7S2", "space_group": "C2", "property": "effective masses", "method": {"name": "r²SCAN+rVV10 without spin–orbit coupling or phonons, as the bare bands' conductivity masses, averaged over each edge's carriers at 300 K", "program": "The DFT code and BoltzTraP2 26.3.1"}, "notes": ["The layers lie in the ab plane.", "A carrier's mass is the harmonic mean over directions.", "The distance to the next band is the least at one k-point, among the states within 0.1 eV of the edge.", "A density-of-states mass gives the effective density of states at 300 K, and can lie under the conductivity mass where a band isn't parabolic.", "Values are capped at 50 mₑ. A heavier mass is only rough, and the interpolation's noise can make it far too light.", "Coordinates of k are in the reciprocal axes of the conventional cell.", "The remaining notes are on the crystal's structure and ground state.", "The gap in r²SCAN+rVV10 is typically 20 to 30% too narrow, by our tests."], "caution": "Some of these results are doubtful; see the notes after them.", "values": {"electron_mass_mₑ": 7.0, "electron_masses_by_direction_mₑ": {"normal to the bc plane": 3.8, "along c": 11, "along b": 13}, "electron_mass_within_layers_mₑ": 6.0, "electron_density_of_states_mass_mₑ": 8.0, "effective_density_of_conduction_states_at_300_K_per_cm3": 5.7e+20, "conduction_bottom_at": "near k = (0.43, 0, 0.19)", "distance_to_the_next_conduction_band_eV": 0.06, "hole_mass_mₑ": "over 50", "hole_masses_by_direction_mₑ": {"at 4° from a": 48, "along b": "over 50", "at 4° from the normal to the ab plane": "over 50"}, "hole_mass_within_layers_mₑ": "over 50", "hole_density_of_states_mass_mₑ": 26, "effective_density_of_valence_states_at_300_K_per_cm3": 3.3e+21, "valence_top_at": "near k = (0, 0.25, 0.5)", "distance_to_the_next_valence_band_eV": 0.0}, "structure": {"cell": {"a": 10.746, "b": 6.477, "c": 14.363, "beta": 100.43}, "sites": [["Na", "4c", 0.1442, -0.002, 0.9748], ["C", "4c", 0.0427, 0.8678, 0.6962], ["C", "4c", 0.0972, 0.8837, 0.3361], ["C", "4c", 0.1398, 0.4165, 0.5971], ["C", "4c", 0.146, 0.9651, 0.4252], ["C", "4c", 0.1854, 0.8204, 0.2805], ["C", "4c", 0.1851, 0.3377, 0.6866], ["C", "4c", 0.2247, 0.4803, 0.5407], ["O", "2a", 0, 0.2732, 0], ["O", "4c", 0.0593, 0.8691, 0.1061], ["O", "4c", 0.2068, 0.6738, 0.9093], ["O", "4c", 0.2457, 0.1625, 0.8666], ["N", "4c", 0.0422, 0.529, 0.1683], ["H", "4c", 0.0165, 0.3663, 0.0546], ["H", "4c", 0.0385, 0.4295, 0.5734], ["H", "4c", 0.071, 0.7079, 0.7114], ["H", "4c", 0.0739, 0.955, 0.7612], ["H", "4c", 0.0929, 0.9259, 0.6421], ["H", "4c", 0.0803, 0.0181, 0.469], ["H", "4c", 0.1202, 0.2902, 0.7318], ["H", "4c", 0.1278, 0.6098, 0.8774], ["H", "4c", 0.1916, 0.5422, 0.4704], ["H", "4c", 0.2527, 0.7074, 0.8591], ["S", "4c", 0.1374, 0.7171, 0.1648], ["Cl", "4c", 0.1159, 0.3354, 0.2445]], "relaxed_in": "r²SCAN+rVV10", "starting_structure": "a measured one from the Crystallography Open Database"}, "ground_state": {"method": "r²SCAN+rVV10", "program": "dft", "energy_above_hull_meV_per_atom": 270, "magnetic_order": "none"}, "notes_on_the_results": {"notes": ["Holes, whose edge lies at a point near k = (0, 0.25, 0.5): 48.4 mₑ at 4° from a, 76 along b and 190 at 4° from the normal to the ab plane, with a harmonic mean of 77. Within the layers the mass runs from 48.6 mₑ along a to 76 along b, with a harmonic mean of 59, or 49.3 with the heavier counted as 50. Their density-of-states mass, with all bands and valleys, is 25.7 mₑ. At the edge's own wavevector, the next band lies 0.02 eV lower. Among the states within 0.1 eV of the edge, that vertical distance falls to zero.", "HSE06 puts the valence top at zone-boundary point k = (0.5, 0.5, −0.5), so the holes' masses may differ from these.", "The remaining notes are on the crystal's structure and ground state.", "Its volume ends 5% smaller than in the measured structure from which it began. The calculation leaves out thermal and zero-point expansion."], "on_the_method": {"known_error": "We have no test on bands as narrow as its electrons' and holes', whose masses depend strongly on the functional, and whose real carriers often hop as small polarons."}}, "run_times": {"this_property": ["r²SCAN+rVV10 single point with band energies, 6 runs (49 atoms, 24 k-points): from 9 s (bands at 1 k-point) to 2.4 min (bands at 320 k-points) on 16 vCPUs (AMD EPYC), summing to 6.9 min.", "BoltzTraP2, band interpolation and Boltzmann transport (49 atoms, 7 bands, 264 irreducible k-points): 4 s on 4 vCPUs (AMD EPYC).", "Together these used 1.8 vCPU-hours."]}}